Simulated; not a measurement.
{"formula": "Ca4Bi2O", "space_group": "P2_1/m", "property": "orbital make-up of the electronic states", "method": {"name": "r²SCAN+rVV10, with Löwdin's projections of the states", "program": "our DFT code", "known_error": "In our tests on 61 crystals, our DFT code and VASP agreed within 0.05 eV on a centre and 1 point on a share nine times in ten, but another choice of orbitals often changes a share by 10 to 60% of itself, and typically moves a centre by 0.1 eV, or by 0.3 for an early metal's d and 0.7 for a metal's p."}, "notes": ["Our DFT code projects the states on free atoms' orbitals, made orthogonal by Löwdin's method, and our own script averages over energy, so counts and shares are approximate.", "A shell's centre is the mean energy of the middle 80% of its filled states, over all its element's atoms, and its marks are the means around their 10% and 90% points. Its count includes its share of the bonds, so a formally empty shell has one too.", "What a shell has below the lowest energy that is counted, as in the 2s bands of N, O and F, is left out, so its count can be short.", "Energies are from the valence-band top, and states are counted down to −12 eV, or −17 for Bi 6s. A shell may have gaps between its marks, so its centre is a mean and needn't be a level. Weight in a distant band can pull a mark far out, and the centre too.", "The shares of the highest filled and the lowest empty state are means over any states that are degenerate with them. Those within 0.3 eV can differ, since a flatter band nearby can outweigh that state.", "The empty d shell of Ca is projected on for the shares, and not for the counts.", "The d shell of Ca is wide enough to take in part of the neighbours' states, so its weight in the filled states can be too high.", "These states are calculated without spin–orbit coupling, which would split Bi 6p, and could mix or swap the make-up of the band edges.", "The remaining notes are on the crystal's structure and ground state.", "The ground state's two gaps alone don't show whether spin–orbit coupling has inverted the bands.", "Without spin–orbit coupling, the gap in r²SCAN+rVV10 of a compound of Pb, Bi or Po can be far wider than the real one, as it is in PbTe and Bi₂Te₃.", "With spin–orbit coupling a gap in r²SCAN+rVV10 is usually too narrow, unless the bands are inverted, so it needn't be nearer the real one than the gap without."], "caution": "Some of these results are doubtful; see the notes after them.", "structure": {"cell": {"a": 6.588, "b": 6.947, "c": 9.338, "beta": 110.27}, "sites": [["Ca", "2e", 0.1778, 0.25, 0.0405], ["Ca", "2e", 0.7329, 0.25, 0.6579], ["Ca", "4f", 0.2408, 0.0109, 0.73], ["Bi", "2e", 0.2287, 0.25, 0.4146], ["Bi", "2e", 0.6628, 0.25, 0.9703], ["O", "2e", 0.0762, 0.25, 0.7874]], "relaxed_in": "r²SCAN+rVV10", "starting_structure": "a calculated one from the Alexandria database"}, "values": {"filled_shells": {"Bi 6s": {"electrons_per_atom": 1.8, "centre_eV": -10.03, "lower_mark_eV": -10.3, "upper_mark_eV": -9.5}, "Bi 6p": {"electrons_per_atom": 4.9, "centre_eV": -1.43, "lower_mark_eV": -2.6, "upper_mark_eV": -0.5}, "O 2p": {"electrons_per_atom": 5.4, "centre_eV": -3.91, "lower_mark_eV": -4.1, "upper_mark_eV": -3.1}}, "shares_within_0.3_eV_of_the_valence_band_top_percent": {"Bi 6p": 75, "Ca 3d": 19, "O 2p": 3, "the rest": 3}, "shares_within_0.3_eV_of_the_conduction_band_bottom_percent": {"Ca 3d": 33, "Bi 6s": 7, "Bi 6p": 7, "O 2p": 2, "the rest": 50}, "shares_of_the_highest_filled_state_percent": {"Bi 6p": 81, "Ca 3d": 11, "O 2p": 5, "the rest": 3}, "shares_of_the_lowest_empty_state_percent": {"Ca 3d": 20, "Bi 6s": 16, "Bi 6p": 1, "O 2p": 1, "the rest": 61}}, "ground_state": {"method": "r²SCAN+rVV10", "program": "our DFT code", "energy_above_hull_meV_per_atom": 96, "magnetic_order": "none"}, "notes_on_the_results": {"notes": ["The rest of the states lies in shells that aren't named, such as most elements' outer s, or in no orbital, as between the atoms. At the conduction-band bottom it is so large that the named shells are a poor description. Most metals' empty p shells aren't projected on, so their neighbours' counts and shares take in part of that weight.", "The remaining notes are on the crystal's structure and ground state.", "The crystal lies 96 meV per atom above another structure of this formula, one from the Materials Project in space group I4/mmm."]}, "run_times": {"this_property": ["Our DFT code, r²SCAN+rVV10 single point with density of states, 2 runs (14 atoms, 100 k-points, 504-point k-mesh for the density of states): 55 to 60 s each on 16 vCPUs (AMD EPYC).", "Of these, the runs added for the analysis of the shells (methods run: r²SCAN+rVV10) used 16 vCPU-minutes.", "Of these, the runs added for the analysis of the band edges (methods run: r²SCAN+rVV10) used 15 vCPU-minutes.", "A calculation may also rest on runs that weren't added for it."]}}